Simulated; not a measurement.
{"what": "The least recoil energy that knocks H off a surface, as in sputtering and in the ion step of plasma atomic layer etching", "surface": "a rearranged form of amorphous SiO₂ with free OH, then modified (added HF: 8 in the cell, or 5.5 per nm²)", "kick": "It's given to the H atom, and not to the ligands that hang on it, along the outward normal.", "series": "Other records change the material, its ending, the modifier, its coverage, the kicked atoms or the angle.", "method": "Born–Oppenheimer molecular dynamics in plane-wave PAW DFT, with r²SCAN in VASP, a cutoff of 400 eV and no dipole correction. So these trajectories have PREC = Accurate, a tolerance of 2e-6 eV for the electrons, and steps at most two thirds as long. The cell has Γ alone, Gaussian smearing of 0.08 eV, whose free energy it follows, and the PAW files F, H, O and Si.", "search": "The kicked atoms are given one common velocity, and the rest start still, at 0 K. Velocity Verlet moves them on VASP's forces, with no thermostat and a time step that keeps each move under about 0.1 Å. As bonds stretch, the electrons are solved again from spin-polarised starts, and a lower state is taken. A trial near the threshold then goes back to about where that state became the lower. The energy that it still gains is added to the outward motion of the kicked atoms and their ligands. A trial ends once the leading atom has turned back, or has come clear, with whatever it carries, by 2.5 Å more than the covalent radii's sum and at least 4 Å, or by 0.8 Å less once it's over the whole slab and pulled by under 0.2 eV/Å. One that does neither in 1.6 ps or 1,050 steps, or that nears the slab's next image, counts as not leaving. One that is clear counts as leaving if it has energy to spare. That is its kinetic energy along the normal, less the binding that remains and the numerical drift of the total energy, of which a hot molecule, or one with atoms that weren't kicked, is charged only its rise's share. The binding comes from the slab and the fragment calculated apart, each neutral and as it stands. Kicks are tried until one that takes it off and one that doesn't lie within 6%. That assumes that a stronger kick never does less, which can fail where the atom runs into others or can take them with it. Where that seemed likely, a weaker kick was tried too.", "limits": "This is one site and one direction, and counts only the first flight. What leaves is taken to be neutral, and the electrons stay in their lowest state that was found. Their total spin is free to change, which a real flight may be too quick for, and would then cost more. There are no vibrations, which would spread the threshold, and no spin–orbit coupling, which would lower it for a heavy open-shell atom. It isn't the ion energy at which sputtering begins, since an ion passes on only part of its energy, and that has to be turned outwards.", "check_against_measurements": "Three thresholds in r²SCAN were checked against electron-beam damage. A threshold's largest part is the energy to free an atom, which was checked by 24 elements' cohesive energies, without zero-point or spin–orbit terms. In r²SCAN those are a mean of 0.36 eV (6%) off, and the differences between elements 0.51 eV (25%), of which 94% have the right sign. The three thresholds meet the marks that were set beforehand, and those differences miss theirs, of 20%. Neither check has a surface of this sort, so it's unchecked.", "slab": "F₈H₁₆O₅₈Si₂₉, over 145 Å². The slab was cut from a glass that the learned potential PET-MAD-S 1.6 quenched from the melt, and that r²SCAN+rVV10 relaxed to zero stress. Its lower part is held, and the cut bonds there are capped with H or OH. That potential chose which silanols to condense, and annealed the top, and r²SCAN+rVV10 then chose among several forms. This is one patch of 1.5 nm² of one glass, whose sites differ from each other and from other patches'. It has strained small rings, and hollows about 5 Å deep. Its two silanols are a vicinal pair, with no hydrogen bond. One top Si is strongly flattened, and may be unusually reactive. All that, and any count in its name, describes the surface as it was first made. A further search with nothing added, on learned potentials and then in DFT, found a rearranged form, which is the start here. Its energy against the first, in eV a cell, is -2.41 in r²SCAN+rVV10, -2.19 in RPBE and -2.13 in rev-vdW-DF2. Back bonds broken: 4 Si–O. New ones: 4 Si–O. Pairs of tetrahedra that share an edge, which may be unusually reactive: 1, against 0 at first. A real surface needn't have this form. The modified layer is the lowest, in r²SCAN+rVV10 in our DFT code, of those that learned potentials proposed after 9,241 trial structures. A plasma leaves a layer that is less ordered, and often thicker. Its lattice is r²SCAN+rVV10's, from our DFT code. Its free atoms were relaxed in r²SCAN in VASP, to a largest force of 0.04 eV/Å.", "threshold_in_r²SCAN": {"eV": 6.05, "between_eV": [5.888, 6.212], "found": "as the middle of those two kicks, to within 2.7%", "the_H_leaves_just_above_it_as": "H", "ratio_to_the_frozen_removal_energy": 1.0}, "the_kicked_atoms": {"about": "In r²SCAN, before the kick. Bonds are judged by distance, up to 1.25 times the covalent radii's sum, but none is counted between a compound's cations, and only one for an H on a non-metal. Bader's charges scatter by about 0.1 e between like atoms.", "kicked_mass_Da": 1.0, "depth_of_the_H_under_the_highest_atom_Å": 2.42, "bonds_to_the_rest_Å": {"H–F": [0.98]}, "Bader_charges_e": {"the_kicked_H": 0.78, "mean_of_the_atoms_that_hold_it": {"F": -0.85}}, "the_slab's_gap_on_these_k_points_eV": 6.5}, "frozen_removal_energy": {"about": "The energy to take the kicked atoms far away with every atom frozen, theirs and the slab's, as single points on the r²SCAN structure. The slab and the free atoms are each neutral, and each the lowest that a few starting spins led to. The other methods start from r²SCAN's electronic states, and only rVV10 has long-range dispersion. Nothing relaxes, so it's more than a desorption energy.", "eV": {"r²SCAN": 6.04, "r²SCAN+rVV10": 6.06, "PBEsol": 6.22, "RPBE": 5.64, "HSE06": 6.15}, "the_methods": "agree that it costs energy", "spread_eV": 0.58, "spread_%_of_r²SCAN's": 9.5, "moments_in_r²SCAN_μB": {"free H": 1, "the slab that is left": 1.0}}, "trials_in_r²SCAN": [{"kick_eV": 5.888, "outcome": "the H turned back", "after_fs": 47, "steps_calculated": 192, "highest_rise_of_its_centre_with_any_ligands_still_near_it_Å": 1.44, "gained_by_changes_of_spin_state_eV": 0.02, "drift_of_the_total_energy_%_of_the_kick": 0.2}, {"kick_eV": 6.212, "outcome": "H leaves", "after_fs": 88, "steps_calculated": 147, "highest_rise_of_its_centre_with_any_ligands_still_near_it_Å": 0.95, "kinetic_energy_along_the_normal_eV": 0.05, "binding_that_remains_eV": 0.02, "spare_eV": 0.02, "gained_by_changes_of_spin_state_eV": 0.03, "drift_of_the_total_energy_%_of_the_kick": 0.1}], "the_slowest_flight_that_left": {"about": "In r²SCAN, after the kick of 6.212 eV. The rise, the kinetic energy and the pull are along the normal, for the centre of mass of the kicked atoms with any ligands that hung on them, less any that have broken away. Their moment is that within the PAW spheres, which hold only part of it.", "columns": ["fs", "rise_Å", "kinetic_energy_eV", "the_cell's_potential_energy_eV", "pull_back_eV_per_Å", "moment_μB"], "rows": [[38.43, 0.51, 0.13, 5.95, 0.19, 0.25]], "hardest_pull_eV_per_Å": 1.51, "at_a_rise_of_Å": 0.08, "as_H_comes_clear": {"angle_from_the_normal_deg": 15, "kinetic_energy_of_its_sideways_motion_eV": 0.0, "kinetic_energy_of_the_slab_eV": 0.2, "largest_move_of_an_atom_of_the_slab_Å": 0.95}}, "least_energy_of_a_particle_that_could_give_the_kick": {"about": "By the kinematics of one elastic head-on collision, from the r²SCAN threshold. They hold only for one direct hit from behind the atom, as by an electron that has crossed a thin foil, and aren't thresholds for a plasma's ions.", "an_ion_eV": {"He": 9.41, "Ne": 33.4, "Ar": 63.0, "Kr": 129.0, "Xe": 200.0}, "an_electron_keV": 2.77}, "tests_of_the_method": {"The frozen removal energy in r²SCAN on a shifted 2×2 mesh": {"eV": 6.04, "difference_eV": 0.0, "difference_%": 0.0}}, "structure": {"about": "In Å, with atoms counted from 0.", "cell": [[12.048, 0.0, 0.0], [-0.184, 12.041, 0.0], [0.0, 0.0, 25.4]], "symbols": ["O", "Si", "Si", "Si", "O", "Si", "O", "O", "O", "O", "O", "O", "O", "O", "O", "O", "Si", "Si", "Si", "Si", "Si", "O", "O", "O", "O", "O", "H", "H", "O", "O", "H", "H", "H", "H", "Si", "Si", "O", "O", "O", "O", "O", "Si", "O", "O", "Si", "O", "O", "O", "Si", "O", "Si", "O", "Si", "Si", "Si", "Si", "O", "O", "O", "Si", "O", "O", "O", "O", "Si", "O", "O", "O", "O", "Si", "O", "O", "O", "O", "Si", "O", "Si", "O", "Si", "Si", "O", "Si", "Si", "O", "O", "O", "Si", "O", "O", "O", "O", "O", "O", "F", "H", "F", "H", "F", "H", "F", "H", "F", "F", "H", "H", "H", "F", "F", "H", "H", "H"], "positions": [[8.161, 3.645, 3.092], [6.606, 3.958, 3.436], [6.571, 8.685, 3.449], [0.771, 0.764, 3.654], [7.192, 10.182, 3.744], [9.444, 3.98, 4.027], [5.076, 8.57, 4.086], [7.549, 7.546, 4.092], [5.941, 2.668, 4.148], [2.237, 0.405, 4.21], [6.488, 5.182, 4.481], [9.145, 0.083, 4.704], [11.695, 0.874, 4.784], [9.067, 5.368, 4.81], [3.884, 10.753, 4.875], [9.703, 2.679, 4.951], [7.654, 6.183, 4.968], [7.948, 10.878, 5.0], [10.2, 1.178, 5.301], [4.285, 9.267, 5.312], [3.326, 0.06, 5.346], [8.806, 9.659, 5.647], [2.968, 8.441, 5.835], [6.863, 11.426, 6.101], [5.329, 9.28, 6.562], [2.308, 11.819, 6.685], [5.891, 4.253, 2.189], [6.495, 8.504, 2.0], [0.771, 2.226, 2.933], [0.269, 11.59, 2.618], [10.634, 4.226, 3.212], [2.94, 4.14, 3.884], [1.397, 2.37, 2.221], [11.44, 11.547, 2.236], [2.922, 4.256, 5.343], [5.319, 2.526, 5.633], [4.442, 1.175, 5.644], [2.761, 5.824, 5.678], [4.324, 3.751, 5.978], [1.725, 3.378, 6.022], [7.331, 6.425, 6.531], [2.844, 7.069, 6.68], [6.532, 2.576, 6.685], [10.229, 1.08, 6.924], [9.15, 9.519, 7.264], [4.179, 7.067, 7.611], [10.644, 9.974, 7.668], [11.6, 3.218, 7.497], [1.169, 3.175, 7.536], [9.002, 7.98, 7.717], [6.998, 11.544, 7.72], [8.897, 3.172, 7.859], [5.044, 8.408, 7.935], [7.707, 7.055, 7.962], [10.305, 2.347, 7.955], [7.426, 2.483, 8.022], [1.538, 6.999, 7.652], [7.742, 0.915, 8.264], [8.065, 10.396, 8.107], [2.064, 0.223, 8.164], [1.773, 1.825, 8.204], [0.535, 11.494, 8.517], [6.461, 7.937, 8.529], [1.679, 4.445, 8.411], [11.393, 10.529, 8.99], [5.56, 11.423, 8.428], [4.179, 9.329, 8.961], [8.021, 5.94, 9.077], [3.063, 11.823, 9.189], [1.277, 5.938, 8.838], [6.589, 3.113, 9.237], [0.009, 9.326, 9.866], [10.554, 1.921, 9.479], [10.398, 11.39, 9.911], [4.374, 10.895, 9.381], [11.821, 6.007, 9.408], [5.844, -1.802, 12.078], [9.759, 5.491, 10.995], [10.61, 0.793, 10.64], [8.21, 5.83, 10.684], [2.202, 15.12, 11.334], [6.183, 3.574, 10.728], [0.128, 8.817, 11.378], [4.782, 10.958, 10.939], [5.993, -3.388, 11.907], [12.044, 1.063, 11.386], [11.282, 5.949, 10.935], [-0.475, 7.353, 11.663], [4.722, 4.244, 10.813], [9.213, 12.974, 11.686], [7.94, 7.245, 11.434], [7.254, 4.669, 11.246], [4.127, 6.798, 11.976], [7.313, -1.199, 12.018], [5.063, 7.941, 11.947], [12.132, 4.843, 11.706], [7.075, 7.715, 11.596], [5.242, -1.404, 13.478], [8.518, 12.305, 11.738], [2.222, 6.329, 10.064], [12.147, 0.675, 12.263], [-2.535, 8.978, 10.699], [-0.427, 9.85, 12.432], [1.53, 15.748, 11.633], [4.37, 5.949, 11.547], [3.269, 7.045, 11.605], [1.687, 8.723, 11.696], [6.257, 2.297, 11.661], [1.702, 14.337, 11.06], [3.7, 15.764, 10.929], [8.883, 8.322, 11.059]], "held_atoms": [0, 1, 2, 3, 4, 5, 6, 7, 8, 9, 10, 11, 12, 13, 14, 15, 16, 17, 18, 19, 20, 21, 22, 23, 24, 25, 26, 27, 28, 29, 30, 31, 32, 33], "kicked_atoms": [110], "direction_of_the_kick": [0, 0, 1], "moves_of_over_0.2_Å_by_the_end_of_the_trial_at_6.212_eV": {"O 90": [0.0, -0.11, 0.26], "F 101": [-0.42, -0.27, 0.81], "H 110": [0.76, 0.27, 3.61]}}, "run_times": ["r²SCAN relaxation in VASP (111 atoms): 805 s on 32 vCPUs (AMD EPYC).", "single point in VASP (r²SCAN), 5 runs (110 to 111 atoms): 77 to 1,963 s each on 32 vCPUs (AMD EPYC, Intel Xeon).", "single points of a free atom or molecule in VASP, in several spin states (r²SCAN), 2 runs (1 atoms): 19 to 31 s each on 16 vCPUs (Intel Xeon).", "a leg of a r²SCAN trajectory in VASP, 12 runs (111 atoms): 2,899 to 5,226 s each on 32 vCPUs (AMD EPYC, Intel Xeon).", "single points in VASP (r²SCAN, r²SCAN+rVV10, PBEsol, RPBE), 2 runs (110 to 111 atoms): 99 to 442 s each on 32 vCPUs (AMD EPYC).", "single points of a free atom or molecule in VASP, in several spin states (r²SCAN, r²SCAN+rVV10, PBEsol, RPBE) (1 atoms): 44 s on 16 vCPUs (Intel Xeon).", "r²SCAN single point in VASP, with Bader's charges by critic2 (111 atoms): 96 s on 32 vCPUs (Intel Xeon).", "single points in VASP (r²SCAN, HSE06), 2 runs (110 to 111 atoms): 424 to 712 s each on 32 vCPUs (AMD EPYC).", "single points of a free atom or molecule in VASP, in several spin states (r²SCAN, HSE06) (1 atoms): 64 s on 16 vCPUs (AMD EPYC)."]}